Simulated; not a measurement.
{"formula": "C24H32Br2N4O6", "space_group": "P-1", "property": "orbital make-up of the electronic states", "method": {"name": "r²SCAN+rVV10, with Löwdin's projections of the states", "program": "our DFT code", "known_error": "In our tests on 61 crystals, our DFT code and VASP agreed within 0.05 eV on a centre and 1 point on a share nine times in ten, but another choice of orbitals often changes a share by 10 to 60% of itself, and typically moves a centre by 0.1 eV, or by 0.3 for an early metal's d and 0.7 for a metal's p."}, "notes": ["Our DFT code projects the states on free atoms' orbitals, made orthogonal by Löwdin's method, and our own script averages over energy, so counts and shares are approximate.", "A shell's centre is the mean energy of the middle 80% of its filled states, over all its element's atoms, and its marks are the means around their 10% and 90% points. Its count includes its share of the bonds, so a formally empty shell has one too.", "Energies are from the valence-band top, and states are counted down to −12 eV. A shell may have gaps between its marks, so its centre is a mean and needn't be a level. Weight in a distant band can pull a mark far out, and the centre too.", "The shares of the highest filled and the lowest empty state are means over any states that are degenerate with them. Those within 0.3 eV can differ, since a flatter band nearby can outweigh that state.", "The rest of the states lies in shells that aren't named, such as most elements' outer s, or in no orbital, as between the atoms.", "These states are calculated without spin–orbit coupling, which would split Br 4p.", "The remaining notes are on the crystal's structure and ground state.", "In a crystal of molecules, the gap in r²SCAN+rVV10 was typically 35 to 45% narrower than by G₀W₀ in our tests."], "caution": "Some of these results are doubtful; see the notes after them.", "structure": {"cell": {"a": 5.247, "b": 8.42, "c": 14.782, "alpha": 100.27, "beta": 92.75, "gamma": 103.33}, "sites": [["C", "2i", 0.0038, 0.2998, 0.4446], ["C", "2i", 0.0467, 0.9199, 0.988], ["C", "2i", 0.0819, 0.864, 0.6232], ["C", "2i", 0.0947, 0.0209, 0.387], ["C", "2i", 0.1389, 0.494, 0.213], ["C", "2i", 0.1519, 0.7483, 0.306], ["C", "2i", 0.2412, 0.9038, 0.0634], ["C", "2i", 0.3463, 0.4728, 0.2668], ["C", "2i", 0.3449, 0.7482, 0.0432], ["C", "2i", 0.3637, 0.7357, 0.3636], ["C", "2i", 0.4414, 0.2495, 0.8846], ["C", "2i", 0.4612, 0.5958, 0.3429], ["H", "2i", 0.0072, 0.7204, 0.4848], ["H", "2i", 0.0449, 0.401, 0.1529], ["H", "2i", 0.1184, 0.1296, 0.7297], ["H", "2i", 0.0863, 0.8453, 0.6946], ["H", "2i", 0.1236, 0.1875, 0.024], ["H", "2i", 0.1241, 0.6188, 0.5666], ["H", "2i", 0.1366, 0.9175, 0.9223], ["H", "2i", 0.1512, 0.9085, 0.1288], ["H", "2i", 0.206, 0.3634, 0.4376], ["H", "2i", 0.1897, 0.6345, 0.0399], ["H", "2i", 0.1969, 0.3681, 0.8469], ["H", "2i", 0.2829, 0.928, 0.6138], ["H", "2i", 0.4082, 0.0124, 0.0749], ["H", "2i", 0.3757, 0.4175, 0.6137], ["H", "2i", 0.4243, 0.7326, 0.9757], ["H", "2i", 0.447, 0.8321, 0.423], ["O", "2i", 0.2723, 0.0497, 0.4485], ["O", "2i", 0.3359, 0.3788, 0.8999], ["O", "2i", 0.3704, 0.1358, 0.8175], ["N", "2i", 0.0336, 0.8797, 0.319], ["N", "2i", 0.0442, 0.6292, 0.232], ["Br", "2i", 0.4654, 0.2759, 0.2375]], "relaxed_in": "r²SCAN+rVV10", "starting_structure": "a measured one from the Crystallography Open Database"}, "values": {"filled_shells": {"C 2p": {"electrons_per_atom": 2.7, "centre_eV": -4.95, "lower_mark_eV": -9.2, "upper_mark_eV": -1.9}, "H 1s": {"electrons_per_atom": 0.7, "centre_eV": -5.29, "lower_mark_eV": -9.9, "upper_mark_eV": -2.4}, "O 2p": {"electrons_per_atom": 4.6, "centre_eV": -3.7, "lower_mark_eV": -7.7, "upper_mark_eV": -0.7}, "N 2p": {"electrons_per_atom": 3.7, "centre_eV": -4.99, "lower_mark_eV": -10.2, "upper_mark_eV": -0.9}, "Br 4p": {"electrons_per_atom": 5.0, "centre_eV": -2.48, "lower_mark_eV": -5.6, "upper_mark_eV": -1.1}}, "shares_within_0.3_eV_of_the_valence_band_top_percent": {"C 2p": 46, "N 2p": 27, "Br 4p": 15, "O 2p": 10, "H 1s": 1, "the rest": 1}, "shares_within_0.3_eV_of_the_conduction_band_bottom_percent": {"C 2p": 68, "N 2p": 23, "O 2p": 1, "H 1s": 1, "the rest": 6}, "shares_of_the_highest_filled_state_percent": {"C 2p": 48, "N 2p": 25, "Br 4p": 16, "O 2p": 10, "the rest": 1}, "shares_of_the_lowest_empty_state_percent": {"C 2p": 69, "N 2p": 23, "H 1s": 1, "O 2p": 1, "the rest": 6}}, "ground_state": {"method": "r²SCAN+rVV10", "program": "our DFT code", "energy_above_hull_meV_per_atom": 177, "magnetic_order": "none"}, "notes_on_the_results": {"notes": ["What a shell has below the lowest energy that is counted, as in the 2s bands of N, O and F, is left out, so its count can be short. That limit may run through a band here, so the marks and centres of N 2p may depend on it.", "The remaining notes are on the crystal's structure and ground state.", "Its volume ends 6% smaller than in the measured structure from which it began. The calculation leaves out thermal and zero-point expansion."]}, "run_times": {"this_property": ["Our DFT code, r²SCAN+rVV10 single point with density of states (68 atoms, 45 k-points, 308-point k-mesh for the density of states): 3.2 min on 16 vCPUs (Intel Xeon)."]}}